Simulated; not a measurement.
{"formula": "Sr2(CN2)Cl2", "space_group": "C2/m", "property": "point defect", "of": {"defect": "Co on Sr's site"}, "method": {"name": "DD-RSH-CAM supercell at one k-point, with the atoms held where r²SCAN left them after a search in PBEsol, and corrected for its size", "program": "VASP 6.6.1, with our DFT code for the band gap and the permittivities, and pydefect 0.10.1 for the correction", "known_error": "Only four levels of V to Ni in semiconductors were checked, which were 0.5 eV from measured ones on average and up to 1.2."}, "notes": ["Charges from +3 to −3 were calculated, in a supercell of 56 atoms whose images lie 11.2 Å apart. There, at one mean-value k-point, away from Γ, VASP relaxed 41 defect structures with PBEsol, and then, with r²SCAN, the best at each charge that the defect held. A relaxation stops, often at its first step in the second functional, once it is predicted to gain under 4 meV more in the first or 8 meV in the second, and that gain is counted. One that runs out of steps may have up to 50 meV left. The size correction (after Kumagai and Oba) uses a static permittivity of 6.3 to 7.9 by axis.", "Only the nearest neighbours are listed, so longer bonds may be left out.", "The remaining notes are on the crystal's structure and ground state.", "The gap in r²SCAN is typically 20 to 30% too narrow, by our tests."], "caution": "Some of these results are doubtful; see the notes after them.", "values": {"host_band_gap_eV": 7.12, "stable_charges": null, "transition_levels": [{"charges": "+3/+1", "above_valence_band_eV": null, "below_conduction_band_eV": null}, {"charges": "+1/0", "above_valence_band_eV": null, "below_conduction_band_eV": null}, {"charges": "0/-1", "above_valence_band_eV": null, "below_conduction_band_eV": null}]}, "structure": {"cell": {"a": 9.655, "b": 4.267, "c": 7.275, "beta": 97.98}, "sites": [["Sr", "4i", 0.3179, 0, 0.2284], ["C", "2a", 0, 0, 0], ["N", "4i", 0.1151, 0, 0.946], ["Cl", "4i", 0.37, 0, 0.6488]], "relaxed_in": "r²SCAN", "starting_structure": "a measured one from the Crystallography Open Database"}, "ground_state": {"method": "r²SCAN", "program": "our DFT code", "energy_above_hull_meV_per_atom": 0, "magnetic_order": "none"}, "notes_on_the_results": {"notes": ["VASP then ran DD-RSH-CAM on eight of the defect's structures and on the perfect cell, with the atoms held. Those are the states that were stable in r²SCAN or might become so, with any other spin that lay lowest in PBEsol but that neither of the two could hold, and the hybrid hasn't tested any other charge. The valence-band top is the perfect cell's highest level, moved by r²SCAN's step from its k-point to the true top, and the gap of 7.1 eV is DD-RSH-CAM's by our DFT code. DD-RSH-CAM's share of exact exchange falls from 100% at short range to 34% at long range, which is the inverse of the crystal's electronic permittivity, and is half way between at 0.4 Å.", "As the Fermi level rises through the gap, the defect's charge seems to go from +3 to +1, then 0, then −1. (+3/+1) isn't settled, and came out 0.22 eV above the valence-band top and 6.90 eV below the conduction-band bottom. It takes more than one electron at once (negative U), and there the charge +2 lies 0.59 eV higher. (+1/0) isn't settled, and came out 0.53 eV above the valence-band top and 6.59 eV below the conduction-band bottom. (0/−1) isn't settled, and came out 5.93 eV above the valence-band top and 1.19 eV below the conduction-band bottom.", "Counting from the valence-band top, the study from r²SCAN's energies, in HSE06's gap of 5.5 eV, has (+1/0) at 0.74 eV; (0/−1) at 3.23 eV; (−1/−2) at 5.07 eV. That puts (+1/0) 4.72 eV, (0/−1) 2.23 eV and (−1/−2) 0.39 eV below HSE06's conduction-band bottom.", "At a charge of +1, with four unpaired electrons and 84% of the atoms' spin on one Co, it has 3 N at 1.89 to 1.95 Å and 2 Cl at 3.11 to 3.18 Å, where Sr had 3 N at 2.62 Å and 4 Cl at 3.02 Å (of which 2 Cl are now 3.43 to 4.03 Å away), and lies 0.8 Å off the site. At a charge of 0, with three unpaired electrons and 98% of the atoms' spin on one Co, it has 3 N at 2.00 Å, where Sr had 3 N at 2.62 Å and 4 Cl at 3.02 Å (of which 4 Cl are now 3.32 to 4.04 Å away), and lies 0.9 Å off the site. At a charge of −1, with two unpaired electrons and 98% of the atoms' spin on one Co, it has 3 N at 2.02 to 2.06 Å, where Sr had 3 N at 2.62 Å and 4 Cl at 3.02 Å (of which 4 Cl are now 3.46 to 4.35 Å away), and lies 1.1 Å off the site. At a charge of +3, with two unpaired electrons and 47% of the atoms' spin on one Co, it has 3 N at 1.85 Å and 2 Cl at 2.40 Å, where Sr had 3 N at 2.62 Å and 4 Cl at 3.02 Å (of which 2 Cl are now 3.79 to 3.99 Å away), and lies 0.8 Å off the site, and 2 N atoms have moved 0.7 Å towards the defect's site.", "At a charge of +3, DD-RSH-CAM leaves a force of 2.9 eV/Å, net of any in the perfect cell, on an atom, so that state might gain up to some tenths of an eV by relaxing.", "At a charge of −3 at least one starting structure didn't settle, or rearranged the whole cell, and is left out. Where Co has a partly filled d or f shell, its levels are less sure, since its structures and spins come from semilocal functionals, and a hybrid too can misplace such a shell. At a charge of +3 the host's own atoms have taken moments in the hybrid, which the runs without spin lack. That can make it far too stable, so these levels and energies can't be trusted. That near the valence-band top, and at so high a charge, (+3/+1) may not lie in the gap at all, given the error of the correction for the cell's size."]}, "run_times": {"this_property": ["Our DFT code, r²SCAN DFPT permittivity and Born charges with their ground state (7 atoms, 72 k-points, further k-points of its own for the field's response): 8 s on 16 vCPUs (AMD EPYC).", "Our DFT code, RPA@r²SCAN dielectric matrix at one q-point with its ground state (7 atoms, 4 k-points, 1,332 empty bands, 150 eV screening cutoff): 9 s on 16 vCPUs (AMD EPYC).", "Our DFT code, DD-RSH-CAM single point (7 atoms, 36 k-points): 11 s on 16 vCPUs (AMD EPYC).", "Our DFT code, DD-RSH-CAM's screened stand-in single point with band energies (7 atoms, 36 k-points, bands at 3 k-points): 27 s on 16 vCPUs (Intel Xeon).", "Our DFT code, r²SCAN single point (7 atoms, 72 k-points): 5 s on 4 vCPUs (AMD EPYC).", "Our DFT code, HSE06 single point with band energies (7 atoms, 36 k-points, bands at 3 k-points): 30 s on 16 vCPUs (Intel Xeon).", "Our DFT code, r²SCAN single point with band energies (7 atoms, 162 k-points, bands at 4 k-points): 5 s on 4 vCPUs (AMD EPYC).", "Our DFT code, r²SCAN DFPT Γ-point phonons, permittivity and Born charges with their ground state (7 atoms, 72 k-points, further k-points of its own for the field's response): 8 s on 16 vCPUs (AMD EPYC).", "pydefect, finite-size charge corrections, 52 runs: 2 to 4 s each on 4 vCPUs, summing to 2.0 min.", "Its runs, timed or not, include those on the perfect crystal, and the semilocal search for the defect's structures."]}}